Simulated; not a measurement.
{"formula": "GaCrRuO6", "space_group": "P4_2nm", "property": "magnetic ground state among collinear orders", "method": {"name": "r²SCAN+U (U = 1 eV on Cr)", "program": "dft", "known_error": "On oxides and halides with a U in our tests, it told rightly whether a magnet has a net moment or is an antiferromagnet in 158 of 184, missed measured ordered moments by 0.3 μB on average, and gave an order to 10 of 11 that really have none. Its competing phases and elements may have used any of our builds. Put on one zero, their energies agreed within 0.13 meV per atom in nine of ten, but about one magnetic run in fifty ended in another state."}, "notes": ["The moments are spins alone, and a site's is that within a sphere whose radius is about 0.4 of its atom's shortest bond. That holds only a third to three quarters of a 4d or 5d ion's spin.", "A label such as O1 counts that element's sites, in the structure's order."], "caution": "Some of these results are doubtful; see the notes after them.", "values": {"magnetic_order": "antiferromagnetic", "kind_of_order_is_decided_in_this_method": true, "net_moment_μB_per_formula_unit": 0.0, "site_moments_μB": {"Cr": [1.83, -1.83], "Ru": [1.41, -1.41], "O1": [0.12, -0.12], "O3": [0.11, -0.11]}, "list_of_orders": [{"order": "the ground state's order (spins opposed in none of the Cr–Ru pairs at 2.97 Å, half at 3.51 Å, all of the Cr–Cr pairs at 4.51 Å and all of the Cr–Ru pairs at 5.94 Å)", "energy_meV_per_magnetic_atom": -59}, {"order": "spins opposed in all of the Cr–Ru pairs at 2.97 Å, half at 3.51 Å, all of the Cr–Cr pairs at 4.51 Å and none of the Cr–Ru pairs at 5.94 Å", "energy_meV_per_magnetic_atom": -55}, {"order": "spins opposed in none of the Cr–Ru pairs at 2.97 Å, half at 3.51 Å, half of the Cr–Cr pairs at 4.51 Å and all of the Cr–Ru pairs at 5.94 Å", "energy_meV_per_magnetic_atom": -29}, {"order": "Cr opposed to Ru (spins opposed in all of the Cr–Ru pairs at 2.97 Å, all at 3.51 Å, none of the Cr–Cr pairs at 4.51 Å and all of the Cr–Ru pairs at 5.94 Å)", "energy_meV_per_magnetic_atom": -0.7}, {"order": "parallel spins", "energy_meV_per_magnetic_atom": 0}]}, "structure": {"cell": {"a": 4.501, "c": 8.895}, "sites": [["Ga", "2a", 0, 0, 0], ["Cr", "2a", 0, 0, 0.3296], ["Ru", "2a", 0, 0, 0.6643], ["O", "4c", 0.1936, 0.1936, 0.4983], ["O", "4c", 0.2014, 0.2014, 0.8298], ["O", "4c", 0.1962, 0.1962, 0.1686]], "relaxed_in": "r²SCAN+U (U = 1 eV on Cr)", "starting_structure": "a calculated one from the Alexandria database"}, "ground_state": {"method": "r²SCAN+U", "program": "dft", "energy_above_hull_meV_per_atom": 26}, "notes_on_the_results": {"notes": ["By their coarse meshes of k-points, the list's energies can be several meV off.", "Spins are parallel out to 2.98 Å, and opposed in half of the Cr–Ru pairs at 3.51 Å and in all of the Cr–Cr pairs at 4.50 Å.", "This is the lowest state found from 21 collinear starts. The list's distances and energies, per Cr or Ru atom, are from rougher runs with fewer k-points, on the structure relaxed from parallel spins. With the two compared states relaxed and with the full k-points, this state lies 63 meV per Cr or Ru atom below parallel spins. The list leaves out further states, from −26 up. In the list, the states at −0.7 and 0 are metals.", "The electrons with a U may settle in several states, and this is the lowest that a search found in this cell.", "The crystal has moments on Ru, which has no U, and in our tests on such compounds the gap in r²SCAN+U was typically a third of HSE06's.", "The ground state leaves out spin–orbit coupling, which is strong on Ru, and can change or remove the moments, and with them the order and any gap."]}}